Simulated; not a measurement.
{"formula": "TlHgUCl6", "space_group": "P-31c", "property": "Bader charges", "method": {"name": "r²SCAN+rVV10, with Bader's analysis of the density", "program": "our DFT code", "known_error": "In our tests on over 100 crystals, our DFT code's and VASP's mean charges of an element differed by 0.01 e in the median, and by about 0.3 e at most, in perchlorates, where our DFT code's match a calculation with all the electrons."}, "notes": ["A Bader charge is not an oxidation state: in a salt it's usually smaller, and in an alloy it also counts how the atoms share the space.", "Our own script averages the atoms' charges, and gives any maximum of the density on a bond between two like atoms of a non-metal or metalloid to those atoms.", "The values leave out spin–orbit coupling.", "The remaining notes are on the crystal's structure and ground state.", "A partly filled 5f shell has several states in r²SCAN, and a calculation can end in one that is up to 0.1 eV per atom above the lowest, with another gap and another ranking of the magnetic orders. In our tests against measurement, r²SCAN bound uranium's fluorides and chlorides too strongly, by 0.06 to 0.24 eV per atom, and most at its highest valences.", "The ground state's moments on uranium are the spins alone, without the orbital moments that spin–orbit coupling brings. The real moments on uranium, and their order, may be quite different, or they may vanish.", "r²SCAN puts the filled 5f levels of uranium too high and the empty ones too low, so the real gap may be much wider than r²SCAN's, as it was by 1.5 to 2 eV in our tests of three dioxides.", "With spin–orbit coupling a gap in r²SCAN+rVV10 is usually too narrow, so it needn't be nearer the real one than the gap without.", "r²SCAN+rVV10 can choose the wrong magnetic order, or give one to a crystal that really has none."], "caution": "The crystal's structure or ground state is in some doubt; see the notes after the results.", "structure": {"cell": {"a": 7.901, "c": 11.397}, "sites": [["Tl", "2c", "1/3", "2/3", 0.25], ["Hg", "2b", 0, 0, 0], ["U", "2d", "2/3", "1/3", 0.25], ["Cl", "12i", 0.0646, 0.4066, 0.6236]], "relaxed_in": "r²SCAN+rVV10", "starting_structure": "a calculated one from the Alexandria database"}, "values": {"mean_charges_e": {"Tl": 0.81, "Hg": 0.13, "U": 2.47, "Cl": -0.57}, "mean_basin_volumes_Å3": {"Tl": 35.3, "Hg": 40.2, "U": 17.5, "Cl": 33.3}}, "ground_state": {"method": "r²SCAN+rVV10", "program": "our DFT code", "energy_above_hull_meV_per_atom": 122, "magnetic_order": "antiferromagnetic"}, "notes_on_the_results": {"notes": ["The basins leave out 5% of the cell, where the density is under 0.001 electrons per bohr³.", "The remaining notes are on the crystal's structure and ground state.", "The crystal's relaxation moved far from the starting structure.", "The crystal's strongest bonds, judged by their lengths, formed layers before its relaxation, and now form a three-dimensional network.", "The spins lie 7.3 Å or more apart and hardly couple, so they would be paramagnetic at all but the lowest temperatures.", "The ground state's band edges weren't searched for again with spin–orbit coupling, so its gap with that may be too wide."]}, "run_times": {"this_property": ["Our DFT code, r²SCAN+rVV10 single point with Bader charges (36 atoms, 48 k-points, spin-polarised): 2.8 min on 16 vCPUs (Intel Xeon)."]}}